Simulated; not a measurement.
{"formula": "TiPt5Ga", "space_group": "P4/mmm", "property": "electron–phonon coupling and superconductivity", "method": {"name": "Harmonic phonons and their coupling to the electrons by linear response in PBEsol, with spin–orbit coupling, and then the isotropic Eliashberg equations, with an assumed μ* of 0.13, the conventional value (arXiv:cond-mat/9604124), which we take at the phonons' root mean square energy", "program": "dft", "known_error": "In our tests on 11 heavy superconductors it gave 0.4 to 3.4 times the measured transition temperatures, and typically 0.8 times."}, "notes": ["The mesh of phonons stands for a supercell 12 Å wide. The electrons' smearing of 0.4 eV, with which the phonons were calculated, can hide a weak charge-density wave. For the sums over the Fermi surface, the phonons and their coupling were interpolated onto a much denser mesh.", "A transition temperature of zero means that none was found down to 0.1 K.", "It's in PBEsol since we don't run r²SCAN's linear response with spin–orbit coupling."], "caution": "Some of these results are doubtful; see the notes after them.", "values": {"electron_phonon_coupling_lambda": 0.18, "lambda_by_the_element_that_moves": {"Ti": 0.01, "Pt": 0.15, "Ga": 0.01}, "three_lowest_branches_share_of_lambda_percent": 27, "most_strongly_coupled_share_of_the_zone_that_gives_half_of_lambda_percent": 41, "superconducting_temperature_K": 0.0, "superconducting_temperature_at_other_mu_star_K": {"0.10": 0, "0.16": 0}, "superconducting_temperature_anisotropic_K": 0.0, "sommerfeld_coefficient_with_phonon_enhancement_mJ_per_K2_per_mol_of_formula_units": 7.6, "states_of_both_spins_at_fermi_level_per_eV_per_atom": 0.39, "plasma_energy_eV": 3.6, "root_mean_square_fermi_speed_1e6_m_per_s": 0.45, "coupling_weighted_logarithmic_mean_phonon_energy_meV": 13, "coupling_weighted_root_mean_square_phonon_energy_meV": 16, "lambda_times_mean_square_phonon_energy_meV2": 46, "phonon_energy_below_which_half_of_lambda_lies_meV": 13, "highest_phonon_energy_meV": 34}, "structure": {"cell": {"a": 3.937, "c": 7.083}, "sites": [["Ti", "1a", 0, 0, 0], ["Pt", "1c", 0.5, 0.5, 0], ["Pt", "4i", 0, 0.5, 0.2721], ["Ga", "1d", 0.5, 0.5, 0.5]], "relaxed_in": "r²SCAN", "starting_structure": "a calculated one from the Alexandria database"}, "ground_state": {"method": "r²SCAN", "program": "dft", "energy_above_hull_meV_per_atom": 0, "magnetic_order": "none"}, "notes_on_the_results": {"notes": ["The values aren't for the structure given, but for the one to which it relaxes again in PBEsol without spin–orbit coupling, where its volume is 1.4% smaller.", "With an eighth of the points on the mesh for the Fermi surface, λ comes out within 1%. The full mesh's density of states is within 3% of the converged one. The phonons' own mesh wasn't refined. At q = (0.5, 0, 0), q = (0.5, 0, 0.5), q = (0.5, 0.5, 0) and q = (0.5, 0.5, 0.5) in the reciprocal axes of the cell that is given, where a distortion would double the primitive cell, the phonons are merely interpolated, so an instability there could be missed."]}, "run_times": {"this_property": ["PBEsol single point, 2 runs (7 atoms): 3 s (96 k-points) and 16 s (810 k-points) on 4 vCPUs (Intel Xeon).", "PBEsol relaxation (7 atoms, 384 k-points, 5 steps): 8 s on 4 vCPUs (Intel Xeon).", "PBEsol+SOC DFPT electron–phonon coupling with its ground state, Boltzmann resistivity and Eliashberg equations (7 atoms, 486 k-points, 18-point q-mesh, 9,216-point fine k- and q-mesh): 32 min on 60 vCPUs (Intel Xeon).", "Together these used 32 vCPU-hours."]}}